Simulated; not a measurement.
{"formula": "Cu2GaRuO4", "space_group": "P-3m1", "property": "Mössbauer parameters", "of": {"nucleus": "99Ru"}, "method": {"name": "r²SCAN", "program": "dft", "known_error": "In our tests its isomer shifts missed 11 measured ones by 0.06 mm/s on average, of a range of 1.9."}, "notes": ["The parameters are for atoms at rest. Velocities are for the γ ray of 89.4 keV. The coupling is eQVzz, for the excited level's tabulated quadrupole moment Q of +231 mb (Stone, IAEA, INDC(NDS)-0833, 2021).", "The hyperfine field rests on the calculated magnetic order, leaves out its orbital and dipolar parts, which can be as large, and isn't given as a value. In our tests on two oxides, with parallel spins, it was 0.9 and 2.9 times the measured one.", "The isomer shift is against Ru metal, from the density at the nucleus by a straight line that is fitted to the measured shifts of 11 sites. Four of those are complex ions, which we calculated in salts of our own choice. We haven't compared this nucleus's calculated couplings with measured ones.", "The gradients are those of the magnetic state, whose order, uneven filling of the orbitals or slight distortion can give a site a gradient or an asymmetry that the structure's symmetry forbids.", "The gradient at Ru depends on how its open d shell is filled, which spin–orbit coupling, left out here, can change. In our tests on four salts of Fe with nearly degenerate d orbitals, the splittings were mostly 1.6 to 3 times too large.", "The remaining notes are on the crystal's structure and ground state.", "r²SCAN binds monovalent Cu in oxides too weakly against divalent Cu and the metal, by about 0.1 eV for each Cu atom in our test against measurement. So it makes Cu₂O unstable against CuO and Cu, though the real one is stable.", "r²SCAN can choose the wrong magnetic order, or give one to a crystal that really has none."], "caution": "The crystal's structure or ground state is in some doubt; see the notes after the results.", "values": {"sites": {"Ru": {"isomer_shift_mm_per_s": -0.65, "quadrupole_coupling_mm_per_s": 0.89, "Vzz_1e21_V_per_m2": 11.5, "asymmetry": 0.04, "Vzz_axis": "towards a neighbouring O", "contact_hyperfine_field_T": null}}}, "structure": {"cell": {"a": 2.977, "c": 11.647}, "sites": [["Cu", "2d", "1/3", "2/3", 0.2457], ["Ga", "1a", 0, 0, 0], ["Ru", "1b", 0, 0, 0.5], ["O", "2d", "1/3", "2/3", 0.0864], ["O", "2d", "1/3", "2/3", 0.403]], "relaxed_in": "r²SCAN", "starting_structure": "a calculated one from the Open Quantum Materials Database"}, "ground_state": {"method": "r²SCAN", "program": "dft", "energy_above_hull_meV_per_atom": 70, "magnetic_order": "antiferromagnetic"}, "notes_on_the_results": {"notes": ["At Ru the calculation gives a contact hyperfine field of size 18.9 T.", "By Löwdin's projections, Ru's d orbitals hold 6.56 electrons, and dxy + dx²−y² − (dxz + dyz)/2 − dz² is +0.34, with z along the axis of Vzz. These counts move charge from anions to cations, so they compare only between sites with like neighbours, and to about 0.03 electron. A positive imbalance makes Vzz more positive, but uneven p orbitals, which aren't counted, often outweigh it.", "The remaining notes are on the crystal's structure and ground state.", "In its magnetic order, a distortion strains the crystal by up to 2.5% and shifts atoms by up to 0.07 Å, which is averaged out in the structure that is given.", "Without a U, the gap in r²SCAN of a compound with moments on an open d shell can be several times too narrow.", "The ground state leaves out spin–orbit coupling, which is strong on Ru, and can change or remove the moments, and with them the order and any gap."]}, "run_times": {"this_property": ["r²SCAN single point with electric field gradients (32 atoms, 576 k-points, spin-polarised): 4.4 min on 16 vCPUs (AMD EPYC).", "r²SCAN single point (32 atoms, 576 k-points, spin-polarised): 6.3 min on 16 vCPUs (AMD EPYC).", "Together these used 2.8 vCPU-hours."]}}